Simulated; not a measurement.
{"formula": "C7H4AsF7N4S3", "space_group": "P-1", "property": "orbital make-up of the electronic states", "method": {"name": "r²SCAN+rVV10, with Löwdin's projections of the states", "program": "our DFT code", "known_error": "In our tests on 61 crystals, our DFT code and VASP agreed within 0.05 eV on a centre and 1 point on a share nine times in ten, but another choice of orbitals often changes a share by 10 to 60% of itself, and typically moves a centre by 0.1 eV, or by 0.3 for an early metal's d and 0.7 for a metal's p."}, "notes": ["Our DFT code projects the states on free atoms' orbitals, made orthogonal by Löwdin's method, and our own script averages over energy, so counts and shares are approximate.", "A shell's centre is the mean energy of the middle 80% of its filled states, over all its element's atoms, and its marks are the means around their 10% and 90% points. Its count includes its share of the bonds, so a formally empty shell has one too.", "What a shell has below the lowest energy that is counted, as in the 2s bands of N, O and F, is left out, so its count can be short.", "Energies are from the valence-band top, and states are counted down to −12 eV, or −17 for As 4s. A shell may have gaps between its marks, so its centre is a mean and needn't be a level. Weight in a distant band can pull a mark far out, and the centre too.", "The shares of the highest filled and the lowest empty state are means over any states that are degenerate with them. Those within 0.3 eV can differ, since a flatter band nearby can outweigh that state.", "The rest of the states lies in shells that aren't named, such as most elements' outer s, or in no orbital, as between the atoms."], "caution": "The crystal's structure or ground state is in some doubt; see the notes after the results.", "values": {"filled_shells": {"C 2p": {"electrons_per_atom": 2.6, "centre_eV": -4.47, "lower_mark_eV": -9.3, "upper_mark_eV": -0.4}, "H 1s": {"electrons_per_atom": 0.7, "centre_eV": -5.2, "lower_mark_eV": -9.3, "upper_mark_eV": -2.7}, "As 4s": {"electrons_per_atom": 0.6, "centre_eV": -11.05, "lower_mark_eV": -11.1, "upper_mark_eV": -11.0}, "As 4p": {"electrons_per_atom": 0.9, "centre_eV": -7.28, "lower_mark_eV": -7.4, "upper_mark_eV": -6.4}, "N 2p": {"electrons_per_atom": 3.4, "centre_eV": -3.77, "lower_mark_eV": -8.4, "upper_mark_eV": -1.5}, "S 3p": {"electrons_per_atom": 2.7, "centre_eV": -4.63, "lower_mark_eV": -8.0, "upper_mark_eV": -1.5}, "F 2p": {"electrons_per_atom": 5.5, "centre_eV": -4.57, "lower_mark_eV": -7.6, "upper_mark_eV": -3.0}}, "shares_within_0.3_eV_of_the_valence_band_top_percent": {"C 2p": 80, "F 2p": 8, "S 3p": 6, "N 2p": 5, "the rest": 1}, "shares_within_0.3_eV_of_the_conduction_band_bottom_percent": {"S 3p": 48, "N 2p": 46, "C 2p": 2, "the rest": 4}, "shares_of_the_highest_filled_state_percent": {"C 2p": 94, "F 2p": 5}, "shares_of_the_lowest_empty_state_percent": {"N 2p": 47, "S 3p": 46, "C 2p": 2, "the rest": 4}}, "structure": {"cell": {"a": 6.479, "b": 7.763, "c": 14.134, "alpha": 81.27, "beta": 84.83, "gamma": 67.06}, "sites": [["C", "2i", -0.0029, 0.2491, 0.0485], ["C", "2i", 0.0175, 0.7675, 0.0465], ["C", "2i", 0.1592, 0.2309, 0.8898], ["C", "2i", 0.186, 0.2599, 0.0834], ["C", "2i", 0.2092, 0.2684, 0.185], ["C", "2i", 0.3484, 0.2451, 0.9218], ["C", "2i", 0.3621, 0.257, 0.0175], ["H", "2i", 0.1486, 0.2181, 0.8153], ["H", "2i", 0.1647, 0.7808, 0.0697], ["H", "2i", 0.485, 0.2449, 0.8718], ["H", "2i", 0.5096, 0.2649, 0.0436], ["As", "2i", 0.2506, 0.7747, 0.3288], ["N", "2i", 0.0232, 0.3467, 0.2364], ["N", "2i", 0.0684, 0.3498, 0.4268], ["N", "2i", 0.4189, 0.1978, 0.2135], ["N", "2i", 0.4877, 0.8201, 0.5995], ["S", "2i", 0.0759, 0.6022, 0.6637], ["S", "2i", 0.3057, 0.2617, 0.4705], ["S", "2i", 0.415, 0.8542, 0.7066], ["F", "2i", 0.0167, 0.2247, 0.6429], ["F", "2i", 0.1567, 0.9089, 0.2196], ["F", "2i", 0.175, 0.7531, 0.8915], ["F", "2i", 0.1803, 0.9806, 0.3809], ["F", "2i", 0.3207, 0.5689, 0.2757], ["F", "2i", 0.3455, 0.6404, 0.4373], ["F", "2i", 0.4828, 0.225, 0.7005]], "relaxed_in": "r²SCAN+rVV10", "starting_structure": "a measured one from the Crystallography Open Database"}, "ground_state": {"method": "r²SCAN+rVV10", "program": "our DFT code", "energy_above_hull_meV_per_atom": 282, "magnetic_order": "none"}, "notes_on_the_results": {"notes": ["The remaining notes are on the crystal's structure and ground state.", "In our tests on crystals of molecules, so narrow a gap in r²SCAN+rVV10 was typically 25 to 40% narrower than HSE06's, which may itself be too narrow."]}, "run_times": {"this_property": ["Our DFT code, r²SCAN+rVV10 single point with density of states (52 atoms, 60 k-points, 320-point k-mesh for the density of states): 97 s on 16 vCPUs (AMD EPYC)."]}}